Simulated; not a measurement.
{"formula": "K2Mn2C12O12·2H2O", "space_group": "P2_1/c", "property": "magnetic ground state among collinear orders", "method": {"name": "r²SCAN+rVV10", "program": "dft", "known_error": "On insulators without a U in our tests, it told rightly whether a magnet has a net moment or is an antiferromagnet in 124 of 135, missed measured ordered moments by 0.4 μB on average, and gave an order to 9 of 22 that really have none. Its competing phases and elements may have used any of our builds. Put on one zero, their energies agreed within 0.13 meV per atom in nine of ten, but about one magnetic run in fifty ended in another state."}, "notes": ["The moments are spins alone, and a site's is that within a sphere whose radius is about 0.4 of its atom's shortest bond.", "Without a U, the gap in r²SCAN+rVV10 of a compound with moments on an open d shell can be several times too narrow."], "caution": "Some of these results are doubtful; see the notes after them.", "structure": {"cell": {"a": 8.35, "b": 10.812, "c": 9.304, "beta": 118.47}, "sites": [["K", "4e", 0.1154, 0.1747, 0.1237], ["Mn", "4e", 0.4162, 0.5966, 0.6825], ["H", "4e", 0.4156, 0.2478, 0.0244], ["H", "4e", 0.3719, 0.1134, 0.4795], ["C", "4e", 0.0531, 0.5618, 0.9001], ["C", "4e", 0.1166, 0.6166, 0.7874], ["C", "4e", 0.121, 0.0107, 0.6684], ["C", "4e", 0.173, 0.5537, 0.0675], ["C", "4e", 0.2438, 0.0313, 0.8487], ["C", "4e", 0.3444, 0.6287, 0.1328], ["O", "4e", 0.0359, 0.7066, 0.7003], ["O", "4e", 0.2477, 0.5555, 0.7876], ["O", "4e", 0.2047, 0.5222, 0.4478], ["O", "4e", 0.3244, 0.7346, 0.0703], ["O", "4e", 0.373, 0.1073, 0.8872], ["O", "4e", 0.3877, 0.1744, 0.5617], ["O", "4e", 0.4937, 0.5873, 0.2424]], "relaxed_in": "r²SCAN+rVV10", "starting_structure": "a calculated one from the Materials Cloud three-dimensional crystals database, as copied in the data set Massive Atomic Diversity"}, "values": {"magnetic_order": "antiferromagnetic", "kind_of_order_is_decided_in_this_method": true, "net_moment_μB_per_formula_unit": 0.0, "site_moments_μB": {"Mn": [4.11, -4.11]}, "list_of_orders": [{"order": "the ground state's order (spins opposed in all of the Mn–Mn pairs at 4.73 Å, all at 5.58 Å and all at 6.46 Å)", "energy_meV_per_magnetic_atom": -4.6}, {"order": "spins opposed in all of the Mn–Mn pairs at 4.73 Å, all at 5.58 Å and none at 6.46 Å", "energy_meV_per_magnetic_atom": -4.4}, {"order": "spins opposed in all of the Mn–Mn pairs at 4.73 Å, half at 5.58 Å and none at 6.46 Å", "energy_meV_per_magnetic_atom": -3.5}, {"order": "spins opposed in all of the Mn–Mn pairs at 4.73 Å, half at 5.58 Å and all at 6.46 Å", "energy_meV_per_magnetic_atom": -3.4}, {"order": "parallel spins", "energy_meV_per_magnetic_atom": 0}]}, "ground_state": {"method": "r²SCAN+rVV10", "program": "dft", "energy_above_hull_meV_per_atom": 127}, "notes_on_the_results": {"notes": ["By their coarse meshes of k-points, the list's energies can be several meV off.", "The crystal's relaxation moved far from the starting structure.", "Spins are opposed in all of the Mn–Mn pairs at 4.73 Å and in all at 5.58 Å. The spins form alternating (100) layers, 1.2 to 6.1 Å apart.", "This is the lowest state found from 13 collinear starts. The list's distances and energies, per Mn, are from rougher runs with fewer k-points, on the structure relaxed from parallel spins. With the full k-points, and relaxed only where that promised a gain, this state lies 4.6 meV per Mn below parallel spins. Relaxing this order promised next to no gain, so its structure is the one to which the parallel start relaxed. The list leaves out further states, from −2.7 up."]}}